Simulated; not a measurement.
{"formula": "CaRhIn", "space_group": "Pnma", "property": "vacancy", "of": {"defect": "Ca vacancy", "charge": 0}, "method": {"name": "r²SCAN supercell, relaxed in a fixed cell", "program": "dft", "known_error": "In 25 pure metals the vacancy's energy was 0.3 eV from the measured one on average and up to 1.1 eV off; no alloy or metallic compound was checked, and of magnetic compounds only two oxides, whose O vacancies were 0.3 and 0.9 eV too high."}, "notes": ["It is in a supercell of 48 atoms that repeats every 11.0 Å.", "In the compound the chemical potential of Ca is at most its element's, and wherever it is lower, the vacancy costs less by as much."], "values": {"formation_energy_with_its_atom_put_in_its_element_eV": 2.88, "the_same_with_no_atom_moved_eV": 3.05, "element_as": "fcc Ca (space group Fm-3m)", "change_of_net_moment_muB": 0.0}, "structure": {"cell": {"a": 7.303, "b": 4.339, "c": 8.254}, "sites": [["Ca", "4c", 0.0246, 0.25, 0.1766], ["Rh", "4c", 0.2786, 0.25, 0.8772], ["In", "4c", 0.1507, 0.25, 0.5669]], "relaxed_in": "r²SCAN", "starting_structure": "a calculated one from the Materials Project"}, "ground_state": {"method": "r²SCAN", "program": "dft", "energy_above_hull_meV_per_atom": 0, "magnetic_order": "none"}, "notes_on_the_results": {"notes": ["Relaxing moves the nearest atoms: 5 Rh by 0.09 Å outwards; 6 In by up to 0.15 Å inwards; 2 Ca by 0.12 Å inwards.", "A learned potential (PET-OMat) gave DFT its first guess. It also pushed the atoms around this vacancy to look for other minima, and the lowest that it reached in that way led DFT to a higher form. Also relaxed: the same site from a pushed guess, 0.39 eV higher (its largest move is Rh's 2.55 Å and its shortest new contact is Rh–Rh at 2.89 Å). That comparison is only on the relaxation's coarser k-points."]}, "run_times": {"this_property": ["The learned potential PET-OMat, relaxations of a supercell with a vacancy (47 atoms, 1 defect position): 20 s on 16 vCPUs (AMD EPYC).", "r²SCAN relaxation in a fixed cell, 3 runs (16 k-points): from 35 s (47 atoms, 4 steps) to 59 s (47 atoms, 6 steps) on 16 vCPUs (AMD EPYC), summing to 2.2 min.", "r²SCAN single point, 7 runs: from 16 s (12 atoms, 512 k-points) to 3.0 min (47 atoms, 128 k-points) on 16 vCPUs (AMD EPYC), summing to 8.4 min.", "r²SCAN single point (12 atoms, 64 k-points): 14 s on 4 vCPUs (AMD EPYC).", "Together these used 2.9 vCPU-hours.", "Its runs, timed or not, include those on the perfect crystal, but not any shared ones behind its element's energy."]}}